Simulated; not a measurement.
{"formula": "K2PaNp2Se6", "space_group": "C2/m", "property": "relaxed structure and formation energy", "method": {"name": "r²SCAN+rVV10", "program": "dft", "known_error": "On compounds of Pa to Cm in our tests, with or without rVV10, it missed over 50 measured formation enthalpies by 0.07 to 0.08 eV per atom and 147 volumes by 2.2% on average."}, "notes": ["A learned potential took the relaxation's first steps, and DFT finished it. No distortion of lower symmetry was looked for, except any that an order of spins or orbitals brings, so the crystal may be unstable against one.", "The values with spin–orbit coupling rest on a further run, with no atom moved and the spins started along c. All the others leave it out. With Pa to Cm we haven't tested the coupling's effect on the formation energy against measurement, and it can differ much between functionals and between programs.", "The hull is built from a list of measured and predicted phases of these elements, in the same method. Most of those were relaxed by a learned potential and then loosely by DFT, which in a few left the potential's cell as it was.", "In our tests the cohesive energies of Th to Cm missed by up to 1 eV per atom.", "A label such as Se1 counts that element's sites, in the structure's order.", "The formation energy is relative to bcc K, tetragonal Pa, α-Np and trigonal Se.", "Our list of phases has no other structure of this formula, so none was compared.", "Few compounds of Pa have been made, so a missing competing phase is likelier than usual.", "A partly filled 5f shell has several states in r²SCAN, and a calculation can end in one that is up to 0.1 eV per atom above the lowest, with another gap and another ranking of the magnetic orders.", "The moments on protactinium and neptunium are the spins alone, without the orbital moment, which opposes the spin and is usually as large or larger. The real moments on protactinium and neptunium, and their order, may be quite different, or they may vanish.", "Protactinium and neptunium have no stable isotopes, so this crystal is radioactive.", "With spin–orbit coupling a gap in r²SCAN+rVV10 is usually too narrow, so it needn't be nearer the real one than the gap without.", "r²SCAN+rVV10 can choose the wrong magnetic order, or give one to a crystal that really has none."], "caution": "Some of these results are doubtful; see the notes after them.", "values": {"formation_energy_eV_per_atom": -1.748, "energy_above_hull_meV_per_atom": 23, "cohesive_energy_eV_per_atom": 4.91, "band_gap_eV": 0.76, "gap_is_direct": true, "least_direct_gap_eV": 0.76, "density_g_per_cm3": 5.83, "volume_Å3_per_atom": 32.55, "magnetic_order": "antiferromagnetic", "kind_of_order_is_decided_in_this_method": true, "net_moment_μB_per_formula_unit": 0.0, "formation_energy_with_spin_orbit_eV_per_atom": -1.712, "band_gap_with_spin_orbit_eV": 0.55, "dimensions_of_bonding": 3, "is_polar": false, "nearest_neighbours_Å": {"Pa–Se": 2.87, "Np–Se": 2.94, "K–Se": 3.31}, "neighbours": {"K": "6 Se (4 at 3.31 and 2 at 3.33 Å) [KSe₆ octahedron, angles 78 to 101°]", "Pa": "6 Se (2 at 2.87 and 4 at 2.88 Å) [PaSe₆ octahedron]", "Np": "6 Se (4 at 2.94 and 2 at 2.95 Å) [NpSe₆ octahedron, angles 85 to 94°]", "Se1": "1 Pa at 2.87 Å, 2 Np at 2.94 Å and 2 K at 3.31 Å", "Se2": "1 Pa at 2.88 Å, 2 Np at 2.94 and 2.95 Å and 2 K at 3.31 and 3.33 Å"}, "lowest_mixture_of_other_formulas": [{"formula": "KNpSe2", "space_group": "R-3m", "share_of_atoms": 0.364, "formation_energy_eV_per_atom": -1.807, "structure_is_from": "Alexandria"}, {"formula": "PaNp2Se5", "space_group": "Pnma", "share_of_atoms": 0.364, "formation_energy_eV_per_atom": -1.817, "structure_is_from": "Alexandria"}, {"formula": "K2PaSe3", "space_group": "C2/m", "share_of_atoms": 0.273, "formation_energy_eV_per_atom": -1.662, "structure_is_from": "Alexandria"}], "energy_above_that_mixture_meV_per_atom": 23}, "structure": {"cell": {"a": 7.385, "b": 12.727, "c": 8.011, "beta": 107.98}, "sites": [["K", "4g", 0, 0.1688, 0], ["Pa", "2c", 0, 0, 0.5], ["Np", "4h", 0, 0.3341, 0.5], ["Se", "4i", 0.2547, 0, 0.2925], ["Se", "8j", 0.2323, 0.1636, 0.7069]], "relaxed_in": "r²SCAN+rVV10", "before_relaxation": {"source": "a calculated one from the Alexandria database", "space_group": "C2/m", "cell": {"a": 7.276, "b": 12.562, "c": 8.233, "beta": 107.27}, "sites": [["K", "4g", 0, 0.1685, 0], ["Pa", "2c", 0, 0, 0.5], ["Np", "4h", 0, 0.3339, 0.5], ["Se", "4i", 0.2579, 0, 0.2977], ["Se", "8j", 0.2312, 0.1638, 0.702]]}}, "notes_on_the_results": {"notes": ["Through its 6 Se, Pa shares edges with 6 Np. Through its 6 Se, Np shares edges with 3 Pa and 3 Np. That count leaves out K.", "Its gap is called direct or indirect in the zone of the magnetic cell, which is twice as large as the crystal's primitive cell and folds its bands. r²SCAN puts the filled 5f levels of protactinium and neptunium too high and the empty ones too low, so the real gap may be much wider than r²SCAN's.", "Spin–orbit coupling changes the gap by at most a third, and on average narrows the direct gaps by under a third of the least one, so the bands are taken not to be inverted by it. Its band edges weren't searched for again with spin–orbit coupling, so its gap with that may be too wide."]}, "run_times": {"relaxation_and_ground_state": ["The learned potential PET-OMat, first guess at the structure, which DFT may not use (11 atoms): 7 s on 4 vCPUs (AMD EPYC).", "r²SCAN+rVV10 single point (11 atoms, 24 k-points, spin-polarised): 4.1 min on 4 vCPUs (AMD EPYC).", "r²SCAN+rVV10 single point, 18 runs (spin-polarised): from 35 s (11 atoms, 63 k-points, light settings) to 14 min (22 atoms, 32 k-points, light settings) on 16 vCPUs, summing to 47 min.", "r²SCAN+rVV10 single point (22 atoms, 64 k-points, spin-polarised): 37 min on 32 vCPUs (Intel Xeon).", "r²SCAN+rVV10 relaxation (11 atoms, 63 k-points, spin-polarised, 7 steps): 5.8 min on 16 vCPUs (Intel Xeon).", "r²SCAN+rVV10 relaxation (22 atoms, 32 k-points, spin-polarised, 4 steps): 35 min on 32 vCPUs (Intel Xeon).", "r²SCAN+rVV10 relaxation, with its SCF unconverged (22 atoms, 32 k-points, spin-polarised): 12 min on 16 vCPUs (Intel Xeon).", "r²SCAN+rVV10 single point, with its SCF unconverged (22 atoms, 64 k-points, spin-polarised): 24 min on 16 vCPUs (Intel Xeon).", "r²SCAN+rVV10 single point with band energies, with its SCF unconverged, 4 runs (22 atoms, 64 k-points, spin-polarised): from 13 min (bands at 124 k-points) to 51 min (bands at 29 k-points) on 16 vCPUs, summing to 2.1 h.", "r²SCAN+rVV10 single point with band energies, 2 runs (22 atoms, 64 k-points, spin-polarised): 28 min (bands at 29 k-points) and 32 min (bands at 124 k-points) on 32 vCPUs (Intel Xeon).", "r²SCAN+rVV10 single point with band energies (22 atoms, 18 k-points, bands at 11 k-points, spin-polarised): 8.2 min on 16 vCPUs (AMD EPYC).", "r²SCAN+rVV10+SOC single point with band energies, with its SCF unconverged, 2 runs (22 atoms, 18 k-points, bands at 11 k-points): 25 min to 1.7 h each on 16 vCPUs.", "r²SCAN+rVV10+SOC single point with band energies (22 atoms, 18 k-points, bands at 11 k-points): 2.0 h on 32 vCPUs (Intel Xeon).", "Together these used 227 vCPU-hours."]}}